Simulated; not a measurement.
{"material": "amorphous Si₀.₈Sc₀.₂O₁.₆₃N₀.₁₈ on monolayer WSe₂", "family": "amorphous insulators on monolayer channels", "design": {"channel": "WSe2", "host": "Si", "guest": "Sc", "share": 0.2, "nitrogen": 0.1}, "what": "one cell of amorphous Si₀.₈Sc₀.₂O₁.₆₃N₀.₁₈", "formula": "Sc8N8O66Si33", "method": "Quenched from the melt with the learned potential PET-MAD, which also gave the vibrations, and relaxed with its cell in r²SCAN (our DFT code). The gap with vibrations is from one snapshot, so its difference from the gap at rest is noisy. A gap is at Γ. It passes over one filled level for every 20 anions, and up to as many empty ones that are spread over fewer than ten atoms. The optical permittivity is from r²SCAN in VASP.", "check_against_measurements": {"summary": "This method failed its check, against 20 barriers for holes by photoemission on MoS₂ and WS₂ of one or more layers. A change of insulator was 1.31 eV off (root mean square), where 0.5 was allowed and predicting no change gives 1.28. The values were 1.0 eV off, and the worst, one each of TiO₂ and ZnO, 2.5 eV. Three changes of channel on silica were 0.95 eV off, against 0.57. Six conduction edges by internal photoemission were from 0.4 eV too low to 1.4 eV too high. These figures are from before hydrogen was tethered to the anions in the melt. The channel's gap, which the barrier for electrons subtracts, is unchecked, as are the density, the permittivity and the bonds.", "properties": {}}, "caveats": ["By our own rule, a cell is partly crystallised if its cations' strongest Bragg peak is over half a perfect crystal's. Glassy ones have 0.15 to 0.4 of it, and some lie between.", "The hybrid's gaps of these glasses can miss those of real films by about 2 eV either way. Silica's is 9.9 eV against a measured 8.9 (Afanas'ev and Stesmans, 2000)."], "quench_ps": 13.8, "partly_crystallised": false, "density_g_cm3": 2.505, "optical_permittivity_zz": 2.564, "gap_ev": {"r2scan": 4.739, "hse06": 5.989, "dielectric_dependent_pbe0": 8.189, "dielectric_dependent_pbe0_with_vibrations": 7.865}, "cations": {"Sc": {"anions_around": 5.5, "median_bond_angstrom": 2.091}, "Si": {"anions_around": 4.0, "median_bond_angstrom": 1.633}}, "largest_force_left_ev_angstrom": 0.04, "structure_from_learned_potential": {"lattice_angstrom": [[11.759, 0.0, 0.0], [0.0, 11.759, 0.0], [0.0, 0.0, 11.759]], "sites_fractional": [["N", 0.7723, 0.4052, 0.0689], ["Si", 0.7969, 0.985, 0.3445], ["Si", 0.2289, 0.3635, 0.5741], ["O", 0.5142, 0.1891, 0.0786], ["O", 0.6886, 0.4853, 0.707], ["N", 0.6854, 0.365, 0.5072], ["O", 0.372, 0.2602, 0.2317], ["Si", 0.1909, 0.4914, 0.7887], ["O", 0.6221, 0.5783, 0.0474], ["O", 0.0038, 0.743, 0.9444], ["N", 0.6435, 0.3961, 0.9048], ["O", 0.0095, 0.8686, 0.5962], ["O", 0.7115, 0.7474, 0.7187], ["O", 0.6371, 0.828, 0.9039], ["O", 0.6001, 0.7781, 0.1163], ["Si", 0.2277, 0.5614, 0.4068], ["O", 0.8801, 0.479, 0.8713], ["O", 0.3477, 0.0387, 0.0468], ["O", 0.4299, 0.0917, 0.6654], ["Si", 0.4809, 0.0741, 0.0157], ["Si", 0.9694, 0.2037, 0.1154], ["Si", 0.0682, 0.7911, 0.0557], ["Si", 0.5232, 0.6665, 0.0819], ["O", 0.4855, 0.5229, 0.8014], ["Si", 0.5843, 0.4316, 0.7779], ["O", 0.2246, 0.4313, 0.4573], ["Sc", 0.0651, 0.9881, 0.2569], ["Si", 0.7899, 0.3856, 0.9243], ["Si", 0.1328, 0.3585, 0.9942], ["O", 0.8439, 0.0304, 0.223], ["O", 0.5744, 0.7058, 0.3674], ["O", 0.7253, 0.8661, 0.3164], ["O", 0.0742, 0.1496, 0.1905], ["O", 0.7619, 0.7892, 0.5122], ["O", 0.8931, 0.2738, 0.2065], ["Sc", 0.0862, 0.7161, 0.6239], ["O", 0.5734, 0.9836, 0.0596], ["O", 0.0099, 0.2968, 0.0236], ["O", 0.0833, 0.5685, 0.7414], ["Si", 0.6497, 0.8739, 0.0309], ["O", 0.3211, 0.2617, 0.5625], ["Sc", 0.9713, 0.3538, 0.7662], ["N", 0.5719, 0.9368, 0.7152], ["O", 0.138, 0.9295, 0.4233], ["Sc", 0.8175, 0.1242, 0.7685], ["N", 0.7169, 0.0741, 0.4186], ["N", 0.6018, 0.2682, 0.2949], ["O", 0.7663, 0.4354, 0.2979], ["Si", 0.6177, 0.2654, 0.5906], ["Si", 0.2987, 0.8188, 0.7249], ["Si", 0.8507, 0.4057, 0.1919], ["Sc", 0.6029, 0.023, 0.5677], ["O", 0.8827, 0.4027, 0.6324], ["O", 0.5555, 0.4859, 0.357], ["O", 0.0782, 0.6826, 0.142], ["Si", 0.4601, 0.0031, 0.7706], ["O", 0.4885, 0.0828, 0.8796], ["Si", 0.0842, 0.5488, 0.1744], ["Si", 0.883, 0.9773, 0.0997], ["O", 0.5649, 0.8909, 0.4672], ["O", 0.2608, 0.4483, 0.6765], ["O", 0.2884, 0.8545, 0.5892], ["O", 0.9568, 0.4951, 0.1971], ["N", 0.9993, 0.8994, 0.1249], ["O", 0.3927, 0.7194, 0.7517], ["Si", 0.2751, 0.9175, 0.4677], ["Sc", 0.9549, 0.6311, 0.8357], ["O", 0.5314, 0.3963, 0.1242], ["O", 0.7812, 0.9064, 0.0454], ["O", 0.1619, 0.6469, 0.4904], ["O", 0.0287, 0.092, 0.5302], ["O", 0.9809, 0.1725, 0.7296], ["Si", 0.6002, 0.1419, 0.3663], ["O", 0.6966, 0.1671, 0.6537], ["Sc", 0.2559, 0.1693, 0.1555], ["O", 0.7842, 0.9619, 0.785], ["Si", 0.0798, 0.1649, 0.6351], ["O", 0.2779, 0.5636, 0.8669], ["O", 0.2288, 0.2697, 0.0325], ["Si", 0.6317, 0.4424, 0.0432], ["O", 0.9094, 0.1014, 0.0391], ["O", 0.8334, 0.2712, 0.8589], ["O", 0.1385, 0.475, 0.0713], ["O", 0.5443, 0.3264, 0.6926], ["O", 0.4616, 0.624, 0.1971], ["Si", 0.4015, 0.6214, 0.8487], ["O", 0.5131, 0.057, 0.3024], ["O", 0.3452, 0.8572, 0.372], ["Si", 0.2892, 0.9182, 0.1052], ["O", 0.1652, 0.545, 0.2849], ["Si", 0.317, 0.1297, 0.596], ["O", 0.3949, 0.8491, 0.1492], ["O", 0.7707, 0.5844, 0.5424], ["O", 0.3466, 0.9291, 0.7947], ["O", 0.3633, 0.5964, 0.3921], ["O", 0.1979, 0.8444, 0.0327], ["Si", 0.7908, 0.7009, 0.6156], ["Si", 0.4858, 0.6004, 0.3306], ["Si", 0.659, 0.8026, 0.4221], ["Si", 0.021, 0.9573, 0.4996], ["O", 0.106, 0.2992, 0.6051], ["Sc", 0.4806, 0.8923, 0.2886], ["O", 0.1746, 0.7755, 0.7533], ["N", 0.1252, 0.3844, 0.8544], ["Si", 0.7643, 0.4564, 0.5941], ["O", 0.4405, 0.6737, 0.9714], ["O", 0.224, 0.9908, 0.2048], ["O", 0.9136, 0.6875, 0.6763], ["Si", 0.4995, 0.2764, 0.1867], ["Si", 0.6799, 0.8696, 0.7789], ["O", 0.2012, 0.1094, 0.6712], ["O", 0.5459, 0.1829, 0.4988], ["Si", 0.6537, 0.3887, 0.3635], ["O", 0.311, 0.0511, 0.4838], ["O", 0.9274, 0.9537, 0.3958]]}, "structure_after_r2scan": {"lattice_angstrom": [[11.609, -0.197, -0.157], [-0.197, 11.827, -0.284], [-0.157, -0.284, 11.861]], "sites_fractional": [["N", 0.7685, 0.4007, 0.0735], ["Si", 0.7971, 0.9876, 0.3418], ["Si", 0.2255, 0.3605, 0.567], ["O", 0.5134, 0.1862, 0.0859], ["O", 0.6936, 0.4921, 0.7152], ["N", 0.6851, 0.3683, 0.5103], ["O", 0.3724, 0.263, 0.2354], ["Si", 0.1856, 0.4897, 0.7873], ["O", 0.6237, 0.576, 0.0572], ["O", 0.9956, 0.74, 0.9498], ["N", 0.6388, 0.3995, 0.9059], ["O", 0.0078, 0.8455, 0.5758], ["O", 0.6979, 0.7535, 0.7071], ["O", 0.6266, 0.8306, 0.8947], ["O", 0.6013, 0.781, 0.1113], ["Si", 0.2313, 0.555, 0.408], ["O", 0.8794, 0.4765, 0.8828], ["O", 0.3469, 0.0332, 0.042], ["O", 0.4316, 0.1034, 0.6723], ["Si", 0.482, 0.0713, 0.0165], ["Si", 0.9735, 0.2044, 0.114], ["Si", 0.0646, 0.7896, 0.0618], ["Si", 0.5243, 0.6641, 0.0846], ["O", 0.4856, 0.5272, 0.797], ["Si", 0.5849, 0.437, 0.7787], ["O", 0.2247, 0.4252, 0.452], ["Sc", 0.0709, 0.996, 0.2606], ["Si", 0.7857, 0.3841, 0.9302], ["Si", 0.1359, 0.3586, 0.9927], ["O", 0.8397, 0.0306, 0.2214], ["O", 0.5798, 0.7019, 0.3694], ["O", 0.7228, 0.8661, 0.3164], ["O", 0.0797, 0.1534, 0.1885], ["O", 0.7707, 0.7899, 0.5102], ["O", 0.8978, 0.2755, 0.2037], ["Sc", 0.0795, 0.7012, 0.6227], ["O", 0.5758, 0.984, 0.0556], ["O", 0.013, 0.2923, 0.0216], ["O", 0.0728, 0.5605, 0.7459], ["Si", 0.6461, 0.8727, 0.0242], ["O", 0.3221, 0.2639, 0.5616], ["Sc", 0.9648, 0.3577, 0.7716], ["N", 0.5681, 0.9459, 0.7115], ["O", 0.1404, 0.9243, 0.4203], ["Sc", 0.8159, 0.1244, 0.7682], ["N", 0.7205, 0.078, 0.4178], ["N", 0.6043, 0.2667, 0.2983], ["O", 0.7738, 0.4332, 0.3047], ["Si", 0.619, 0.2682, 0.5898], ["Si", 0.3015, 0.8184, 0.7203], ["Si", 0.8518, 0.4041, 0.1953], ["Sc", 0.5991, 0.0287, 0.5662], ["O", 0.885, 0.4149, 0.6379], ["O", 0.5602, 0.4844, 0.3522], ["O", 0.079, 0.6839, 0.1447], ["Si", 0.4589, 0.012, 0.7699], ["O", 0.4911, 0.0884, 0.8838], ["Si", 0.0861, 0.5515, 0.1736], ["Si", 0.8828, 0.9758, 0.1006], ["O", 0.5705, 0.8899, 0.4688], ["O", 0.2507, 0.4489, 0.6726], ["O", 0.2962, 0.8517, 0.5866], ["O", 0.9578, 0.4972, 0.1967], ["N", 0.999, 0.9002, 0.1303], ["O", 0.3951, 0.7236, 0.7549], ["Si", 0.2783, 0.9136, 0.4689], ["Sc", 0.9456, 0.6282, 0.8374], ["O", 0.5305, 0.3942, 0.1278], ["O", 0.7816, 0.9008, 0.0384], ["O", 0.1677, 0.6367, 0.4963], ["O", 0.0267, 0.0738, 0.5413], ["O", 0.9782, 0.1795, 0.728], ["Si", 0.6029, 0.1419, 0.3657], ["O", 0.6979, 0.1734, 0.6527], ["Sc", 0.2587, 0.1709, 0.1471], ["O", 0.7834, 0.9626, 0.7835], ["Si", 0.0779, 0.1646, 0.6364], ["O", 0.2765, 0.5687, 0.8622], ["O", 0.2339, 0.2745, 0.0308], ["Si", 0.6288, 0.4405, 0.047], ["O", 0.9096, 0.0967, 0.0407], ["O", 0.8268, 0.271, 0.8606], ["O", 0.1395, 0.4776, 0.0702], ["O", 0.5458, 0.33, 0.6897], ["O", 0.4618, 0.6253, 0.198], ["Si", 0.4029, 0.625, 0.8456], ["O", 0.513, 0.0528, 0.3011], ["O", 0.3473, 0.8557, 0.3716], ["Si", 0.2898, 0.9192, 0.1061], ["O", 0.168, 0.5466, 0.2847], ["Si", 0.3174, 0.1356, 0.6007], ["O", 0.3953, 0.8512, 0.1478], ["O", 0.7642, 0.586, 0.5442], ["O", 0.345, 0.9344, 0.7915], ["O", 0.3687, 0.5902, 0.3931], ["O", 0.1941, 0.8424, 0.0337], ["Si", 0.7869, 0.7064, 0.6151], ["Si", 0.4892, 0.5961, 0.329], ["Si", 0.6643, 0.8036, 0.4226], ["Si", 0.0215, 0.9429, 0.494], ["O", 0.102, 0.291, 0.5892], ["Sc", 0.4839, 0.8882, 0.2893], ["O", 0.1751, 0.7728, 0.7442], ["N", 0.1261, 0.3821, 0.854], ["Si", 0.7645, 0.4634, 0.6001], ["O", 0.444, 0.6712, 0.9722], ["O", 0.229, 0.996, 0.205], ["O", 0.906, 0.6913, 0.6857], ["Si", 0.5008, 0.2776, 0.1915], ["Si", 0.6718, 0.8739, 0.774], ["O", 0.2028, 0.12, 0.6769], ["O", 0.5457, 0.1817, 0.4963], ["Si", 0.658, 0.3899, 0.3673], ["O", 0.3125, 0.0483, 0.4918], ["O", 0.9286, 0.9522, 0.3884]]}, "run_times": ["r²SCAN and HSE06 on the channel in our DFT code, 2 runs (3 to 12 atoms): 24 to 45 s each on 16 vCPUs (AMD EPYC, Intel Xeon).", "melt, quench and vibrations of the glass with PET-MAD, 6 runs (115 atoms): 2,435 to 3,350 s each on 4 vCPUs (AMD EPYC).", "r²SCAN relaxation of the glass in our DFT code, 6 runs (115 atoms): 192 to 335 s each on 16 vCPUs (AMD EPYC, Intel Xeon).", "levels of the glass in our DFT code, once with HSE06 and twice with dielectric-dependent PBE0, 6 runs (115 atoms): 290 to 438 s each on 16 vCPUs (AMD EPYC, Intel Xeon).", "melt and quench of the film with PET-MAD, 16 runs (152 atoms): 2,594 to 3,321 s each on 4 vCPUs (AMD EPYC).", "relaxation of the sheet on the film with PET-MAD and D3, 16 runs (188 atoms): 354 to 867 s each on 4 vCPUs (AMD EPYC, Intel Xeon).", "r²SCAN+rVV10 relaxation of the stack in our DFT code, 16 runs (188 atoms): 85 to 270 s each on 16 vCPUs (AMD EPYC, Intel Xeon)."]}